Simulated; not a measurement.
{"fragment": "Co(tmeda)Cl2", "formula": "CoC6H16N2Cl2", "covered_by": "Cl*, 12 in the cell, or 8.1 a nm²", "abbreviations": {"tmeda": "tetramethylethylenediamine, C6H16N2"}, "face": "CoSi₂(111)", "about": "Part of a network of reactions for the thermal atomic layer deposition of CoSi2 on itself. The slab was cut from the crystal at rev-vdW-DF2's lattice (a = 5.349 Å), and is 10.7 Å thick, with its lowest 50% of atoms held and Si outermost. In rev-vdW-DF2 it had the lowest surface energy of 18 endings of 9 low-index faces that aren't polar, each in its smallest cell, at chemical potentials midway between those of the film's equilibria with its two neighbouring solids. In rev-vdW-DF2's tests of this slab with Cl, CO and an adatom, a finer k-mesh than the energies' moved an energy of adsorption by up to 0.02 eV (1.6%), a wider cell (where the site was the same) by 0.01 eV (1.2%), and more held layers by 0.09 eV (7.5%), where the percentages are of those energies' mean size.", "method": "Plane-wave PAW DFT in our DFT code. rev-vdW-DF2 made the structures and vibrations, from starts that learned potentials proposed, and r²SCAN+rVV10, optB88-vdW and RPBE are single points on those structures. optB88-vdW is close kin to rev-vdW-DF2, so their agreement shows little. RPBE has no dispersion, so it binds large fragments too weakly, to the slab and to each other. A star marks what is adsorbed. Energies are electronic, with no zero-point energy unless they say so. PET-MAD ran with D3 dispersion. The slab is Co48Si96, with its lowest 72 atoms held, in a cell of 1.49 nm² by 32.5 Å, with a dipole correction. Its k-mesh is 2×2 shifted for structures and 3×3 shifted for energies, which are extrapolated from a Gaussian smearing of 0.2 eV. Each energy had a search for lower electronic states. rev-vdW-DF2's also tested for a magnet, and the other methods have spin only where it found one. In a bond or a structure the slab's atoms are marked (s) and the layer's (l), and z is from the slab's highest atom under the layer alone. Atoms count as bonded within 1.22 times the sum of their covalent radii plus 0.1 Å, and hollows of different stacking aren't told apart. Wavenumbers are with the slab held still, so by the reduced mass the stretch of a bond to one of its atoms is too low, by up to about half where that atom is much the lighter. The layer is held still too, so the stretch of a heavy atom's bond to one of its light atoms can be several times too low. The layer's copies are spectators, and whatever the equation names is added to them. Every structure has that same count, which stay whole on the slab but are arranged anew, and its energy is taken against the layer alone, as its own search arranged it, which needn't be the lowest way. What is added can squeeze the spectators into the rest of a small cell, which can cost more than on a wide face at this coverage. Only a metal atom that is added, bare or in a complex, may bond to spectators, and not if one of its ligands is their like. Any other bond to one counts as another species, and so as another step. Whether such a layer would form, or last at a process's temperature, isn't tested here.", "the_layer_alone_in_rev-vdW-DF2": {"copies_by_their_bonds": {"Cl to 1 Si": 12}, "it_rebuilds_the_face": "It moves atoms of the slab by up to about 0.9 Å."}, "known_errors": ["Against 9 binding energies of H, O and small molecules on Ru, Rh and Ir, derived from measurements, the mean absolute error was 0.33 eV (29% of the mean size) in rev-vdW-DF2, 0.49 (43%) in r²SCAN+rVV10, 0.33 (29%) in optB88-vdW and 0.29 (25%) in RPBE. In rev-vdW-DF2, all of them were too strong. RPBE's error is mostly that of NH₃ and two alkanes, which it binds too weakly or not at all. In rev-vdW-DF2, 7 differences between them of over 0.2 eV (0.61 on average) were 25% off, and 100% had the right sign. So rev-vdW-DF2 missed our pass mark (0.2 eV and 25%, with differences under 50% off and 85% right in sign). Trends between faces are barely tested. No measured case had a halogen, a precursor or a large ligand, or was on Mo or a compound.", "In all 26 whole reactions that were checked against tabulated enthalpies (of metal halides, carbonyls and RuO₄), all four methods put the way from the gaseous precursor to the film too far uphill, by a mean 1.6 to 1.9 eV a molecule (47% to 57% of the mean size). Their spread doesn't show this error, and how it's shared among the steps is unknown.", "That check is of clean faces. Among spectators only two values were checked, water's binding among O on Ru and CO's barrier to burning among O on Rh (with 0.44 of a layer, against the measured 0.5), and the mean absolute error was 0.18 eV (20% of the mean size) in rev-vdW-DF2, 0.33 (37%) in r²SCAN+rVV10, 0.18 (21%) in optB88-vdW and 0.27 (30%) in RPBE. These are too few for a pass.", "A lower arrangement may exist. A fragment that is no step's reactant has seldom had such a start.", "Of 161 random states and tops on covered faces, a search twice as long from another seed found one lower by over 0.1 eV for 29 (18%), by 1.12 eV at most, and only a higher one for 25. It found one for 1 of the 2 that had none.", "In 14 random cases with no spin in the narrower cells, VASP's r²SCAN+rVV10 gave the saddles' heights over their two ends within 0.008 eV of this program's on average (1.0% of their mean size), and 0.04 eV at worst."], "search": "The learned potential PET-MAD relaxed 112 starts, and then 96 changes to the lowest. The starts brought the free molecule down onto the layer or into a hole in it, or took its poses from the clean face, so a lower form may lie behind a barrier. One more had DFT's state on the clean face, held while the spectators settled. Some were set aside, as it bonded to a spectator (13 starts); a spectator rose out of contact with the slab (3 starts); it broke up (1 start). Another learned potential relaxed the lowest again. DFT relaxed 5 of the proposed structures.", "reaction": "Co(tmeda)Cl2(g) → Co(tmeda)Cl2*", "its_energy_eV": {"covered": {"rev-vdW-DF2": -0.98, "r²SCAN+rVV10": -0.91, "optB88-vdW": -1.14, "RPBE": -0.13, "range": "1.01 eV, 128% of their mean size (0.23 eV without RPBE)", "signs": "agree"}, "clean": {"rev-vdW-DF2": -2.35, "r²SCAN+rVV10": -2.3, "optB88-vdW": -2.35, "RPBE": -0.3}}, "rise_from_the_clean_face_eV": {"rev-vdW-DF2": 1.38, "r²SCAN+rVV10": 1.38, "optB88-vdW": 1.21, "RPBE": 0.17, "range": "1.21 eV, 117% of their mean size (0.17 eV without RPBE)", "signs": "agree"}, "in_rev-vdW-DF2": {"bonded": "it lies clear of the slab", "bonded_on_the_clean_face": "Co to 1 Co and 2 Si; N to 1 Si; Cl to 1 Si (×2)", "bonds_to_the_slab_Å": "none, and the nearest contact is 4.55 Å", "own_bonds_Å": {"Co1–N6": 2.1, "C2–N6": 1.48, "N6–C7": 1.48, "N6–C11": 1.49, "C11–C14": 1.52, "Co1–N17": 2.1, "C14–N17": 1.49, "N17–C18": 1.48, "N17–C22": 1.48, "Co1–Cl26": 2.15, "Co1–Cl27": 2.14}, "bader_charge_e": 0.4, "bader_charges_e": {"Co1": 1.09, "C2": 0.31, "N6": -0.96, "C7": 0.29, "C11": 0.3, "C14": 0.29, "N17": -0.96, "C18": 0.3, "C22": 0.29, "Cl26": -0.54, "Cl27": -0.52}, "work_function_eV": {"the_layer_alone": 5.96, "with_it": 5.3}, "moment_of_the_cell_μB": 3.43, "wavenumbers_cm-1": "19 20 32 39 48 51 76 87 93 109 113 179 195 203 214 231 243 257 274 281 293 343 379 390 409 427 435 462 489 574 752 784 919 934 978 989 1003 1023 1035 1081 1083 1104 1146 1172 1191 1226 1227 1266 1267 1334 1366 1396 1397 1416 1422 1426 1427 1429 1435 1445 1446 1450 1450 1455 1457 2918 2919 2921 2922 2925 2929 2989 3011 3017 3018 3027 3028 3056 3061 3063 3068", "to_the_nearest_spectators_Å": ["H24–Cl(l) 2.84", "H16–Cl(l) 3.01", "C7–Cl(l) 3.33"], "structure_Å": "Co1 0.00 0.00 6.69; C2 1.51 -2.54 7.17; H3 2.39 -1.93 7.43; H4 0.88 -2.63 8.07; H5 1.85 -3.54 6.84; N6 0.76 -1.86 6.09; C7 1.64 -1.71 4.91; H8 1.11 -1.22 4.09; H9 2.50 -1.08 5.18; H10 2.00 -2.70 4.57; C11 -0.46 -2.65 5.74; H12 -0.88 -3.04 6.68; H13 -0.19 -3.51 5.11; C14 -1.47 -1.77 5.02; H15 -2.37 -2.36 4.77; H16 -1.05 -1.39 4.08; N17 -1.83 -0.60 5.86; C18 -2.79 -0.98 6.92; H19 -2.36 -1.75 7.57; H20 -3.72 -1.35 6.47; H21 -3.01 -0.10 7.55; C22 -2.44 0.47 5.03; H23 -2.64 1.35 5.66; H24 -1.74 0.77 4.24; H25 -3.38 0.12 4.58; Cl26 -0.14 0.06 8.83; Cl27 0.86 1.58 5.52; Cl(l) 0.05 0.46 2.06; Cl(l) 0.02 -3.37 2.07; Cl(l) 3.34 -1.45 2.05"}, "notes": ["Co(tmeda)Cl2* is bound differently on the clean face (Co to 1 Co and 2 Si; N to 1 Si; Cl to 1 Si (×2)), so the two faces' values are of unlike states."], "doubts": ["Some of these results are doubtful; see the notes after them."], "notes_on_the_results": {"doubts": ["Co(tmeda)Cl2*, with the layer, moves an atom of the slab by about 0.95 Å, so it doesn't simply lie on the face as that was cut.", "In rev-vdW-DF2 2 of 6 starts of Co(tmeda)Cl2* on the clean face didn't stay as they were. The lowest of those became Co(tmeda)Cl* + Cl*, 0.12 eV above the given state, which may be short-lived."]}, "run_times": ["a search for a fragment's layers with the learned potential PET-MAD (168 atoms): 7,749 s on 16 vCPUs (AMD EPYC).", "anneals by molecular dynamics, and relaxations with a learned potential, and not DFT (156 atoms): 83 s on one shared H100.", "relaxations with a learned potential, and not DFT, 2 runs (156 to 183 atoms): 1 to 4 s each on one shared H100.", "rev-vdW-DF2 relaxation of a slab in our DFT code, 9 runs (156 to 183 atoms): 94 to 2,314 s each on 16 vCPUs (AMD EPYC, Intel Xeon).", "rev-vdW-DF2 single point on a slab in our DFT code, with a search for lower electronic states, 3 runs (156 atoms): 71 to 871 s each on 16 vCPUs (AMD EPYC, Intel Xeon).", "a search for a fragment's poses with the learned potential PET-MAD (171 atoms): 2,163 s on 16 vCPUs (Intel Xeon).", "a search for a fragment's poses among spectators with the learned potential PET-MAD (183 atoms): 1,728 s on 16 vCPUs (Intel Xeon).", "a search for spectators' places around a held fragment with the learned potential PET-MAD (183 atoms): 695 s on 16 vCPUs (Intel Xeon).", "r²SCAN+rVV10 single point on a slab in our DFT code, with a search for lower electronic states (156 atoms): 331 s on 16 vCPUs (AMD EPYC).", "optB88-vdW single point on a slab in our DFT code, with a search for lower electronic states (156 atoms): 120 s on 16 vCPUs (AMD EPYC).", "RPBE single point on a slab in our DFT code, with a search for lower electronic states (156 atoms): 96 s on 16 vCPUs (AMD EPYC).", "rev-vdW-DF2 single point on a slab in our DFT code, with a search for lower electronic states (183 atoms): 696 s on 32 vCPUs (AMD EPYC).", "rev-vdW-DF2 force constants of an adsorbate by finite differences in our DFT code, 5 runs (183 atoms): 2,943 to 7,029 s each on 16 vCPUs (Intel Xeon).", "r²SCAN+rVV10 single point on a slab in our DFT code, with a search for lower electronic states (183 atoms): 718 s on 32 vCPUs (AMD EPYC).", "optB88-vdW single point on a slab in our DFT code, with a search for lower electronic states (183 atoms): 528 s on 32 vCPUs (AMD EPYC).", "RPBE single point on a slab in our DFT code, with a search for lower electronic states (183 atoms): 603 s on 32 vCPUs (AMD EPYC)."]}